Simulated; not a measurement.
{"formula": "Ba2Sr2P2O", "space_group": "I4/mmm", "property": "refractive index and optical absorption", "method": {"name": "r²SCAN+rVV10 by independent particles, moved to HSE06's gap, without excitons, local fields, phonons or spin–orbit coupling", "program": "dft", "known_error": "In our tests on 54 crystals with direct gaps over 1.2 eV, it missed the refractive index measured below the gap by 3% on average, while Abbe numbers were about a quarter too high, and absorption near the edge was often only half the measured."}, "notes": ["The onsets share the error of HSE06's gap. In our tests on 150 semiconductors to which it gave 1 to 4 eV, HSE06 missed the measured gap by 0.3 eV on average, and was up to about 1 eV too narrow in ionic ones.", "Coordinates of k are in the reciprocal axes of the conventional cell."], "caution": "Some of these results are doubtful; see the notes after them.", "structure": {"cell": {"a": 4.855, "c": 16.71}, "sites": [["Ba", "4e", 0, 0, 0.1734], ["Sr", "4c", 0, 0.5, 0], ["P", "4e", 0, 0, 0.3697], ["O", "2a", 0, 0, 0]], "relaxed_in": "r²SCAN+rVV10", "starting_structure": "a calculated one, made by putting other elements into a structure from the Materials Project or the Crystallography Open Database and relaxing it with the learned potential PET-OMat"}, "values": {"refractive_index_at_long_wavelengths": 2.61, "electronic_permittivity": 6.79, "refractive_index_at_589_nm": 2.84, "birefringence_at_long_wavelengths": 0.142, "birefringence_at_589_nm": 0.001, "abbe_number": null, "onset_of_direct_absorption_at_1_per_μm_eV": 1.26, "onset_above_band_gap_eV": 0.02, "onset_of_direct_absorption_at_10_per_μm_eV": 2.84, "direct_absorption_at_589_nm_per_μm": 5.1, "efficiency_of_an_ideal_solar_cell_0.5_μm_thick_by_direct_absorption_percent": 31.6}, "ground_state": {"method": "r²SCAN+rVV10", "program": "dft", "energy_above_hull_meV_per_atom": 0, "magnetic_order": "none"}, "notes_on_the_results": {"notes": ["Every transition is moved up by 0.37 eV, which makes the least direct gap 1.24 eV, as in HSE06. That is also its band gap.", "The transition across r²SCAN+rVV10's least direct gap, at the zone-boundary point k = (0, 0, 1), is allowed: its Kane energy 2|p|²/m is 2.18 eV, as a mean over polarisations (3.3 across c and 0.00 along c). That is summed over the 2 transitions within about 0.03 eV of the lowest.", "Some polarisation reaches 1 per μm at 1.25 eV, and at 1.90 eV all of them do, a spread of 0.65 eV. By axis, it is first reached at 1.25 eV across c and 1.90 eV along c.", "Up to 8 eV, the mean ε₂, smoothed, has peaks of 8.3 at 3.1 eV and 8.9 at 5.1 eV.", "Light of 589 nm lies above the direct gap, so the index there is the real part of a complex one, which we haven't tested and which can change fast with the wavelength. The mean index rises by 0.2141 from 656 to 486 nm, for an Abbe number of 8.6, which doesn't count, since the crystal absorbs at or near those wavelengths.", "Sunlight (AM1.5G) offers 38.1 mA/cm² above the band gap of 1.24 eV, of which a film 500 nm thick on a mirror, with no reflection at its front, absorbs 36.4. With only the radiative loss of a perfect absorber with that gap, a film's efficiency would be 31.6%.", "The remaining notes are on the crystal's structure and ground state.", "At its size, the gap in r²SCAN+rVV10 is typically 20 to 40% too narrow, by our tests, and can be under half the real one."]}, "run_times": {"this_property": ["HSE06 single point (7 atoms, 72 k-points): 14 s on 16 vCPUs (AMD EPYC).", "r²SCAN+rVV10 single point with independent-particle optics, 2 runs (7 atoms, 200 k-points): 28 s (1 k-point for the optics, 32 empty bands) and 2.2 min (56 empty bands) on 4 vCPUs.", "Together these used 14 vCPU-minutes."]}}